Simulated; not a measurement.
{"formula": "Os", "space_group": "P6_3/mmc", "property": "relaxed structure and ground state", "method": {"name": "vdW-DF-cx", "program": "VASP 6.6.1", "in_general": "The crystal is relaxed with density functional theory in VASP, a plane-wave PAW code, using vdW-DF-cx, a nonlocal van der Waals functional, with spin. DFT starts from a learned potential's guess (PET-MAD or PET-OMat) where that lies near the starting structure, and from the starting structure too where the guess goes far. A few collinear magnetic orders are tried wherever a moment survives, and the relaxation keeps the starting symmetry unless such an order lowers it. All this is at 0 K, for perfectly ordered crystals, without zero-point energy, spin–orbit coupling or a Hubbard U. VASP gives the energies, forces and stresses, and our own optimiser moves the atoms and the cell, with the stress corrected for the finite cutoff."}, "values": {"volume_Å3_per_atom": 13.98, "density_g_per_cm3": 22.6, "formation_energy_eV_per_atom": 0.0, "band_gap_eV": 0.0, "magnetic_order": "none"}, "structure": {"cell": {"a": 2.735, "c": 4.317}, "sites": [["Os", "2c", "1/3", "2/3", 0.25]], "relaxed_in": "vdW-DF-cx", "starting_structure": "a measured one from the Crystallography Open Database", "before_relaxation": {"space_group": "P6_3/mmc", "cell": {"a": 2.734, "c": 4.32}, "sites": [["Os", "2c", "1/3", "2/3", 0.25]]}}, "measured": ["Measured at an unlisted temperature: a = 2.734 Å and c = 4.320 Å (Zapiski Vserossijskogo Mineralogicheskogo Obshchestva 127, 41, 1998; COD 9017843). The relaxed volume is the same."], "notes_on_the_results": {"notes": ["Relaxed Os: space group P6_3/mmc, 2 atoms in the primitive cell, 13.98 Å³ per atom, 22.60 g/cm³", "Neighbours: Os has 12 Os (6 at 2.67 and 6 at 2.73 Å) [anticuboctahedron].", "Formation energy: 0.000 eV per atom, from hcp Os (space group P6_3/mmc).", "Magnetism: no moments. No lower state came from starting with parallel spins.", "Band gap (vdW-DF-cx): none, so it is a metal. The density of states at the Fermi level, averaged over about 0.1 eV, is 0.59 per eV per atom."]}, "run_times": {"this_calculation": ["VASP, vdW-DF-cx single point, 3 runs (2 atoms, light settings): from 17 s (245 k-points, spin-polarised) to 35 s (1,764 k-points, spin-polarised) on 16 vCPUs, summing to 69 s.", "The learned potential PET-OMat, finite-difference Hessian to precondition DFT's relaxation, 2 runs (2 atoms): 8 to 9 s each on 4 vCPUs (AMD EPYC).", "VASP, vdW-DF-cx relaxation, 2 runs (2 atoms, 2 steps): 39 s (2,025 k-points) and 46 s (4,332 k-points) on 16 vCPUs (AMD EPYC).", "VASP, vdW-DF-cx single point with band energies (2 atoms, 1,764 k-points, bands at 300 k-points): 34 s on 16 vCPUs (AMD EPYC).", "Together these used 51 vCPU-minutes."]}}